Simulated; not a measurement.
{"formula": "Ba3AlHO4", "space_group": "Pnma", "property": "band gap", "method": {"name": "HSE06, without phonons or spin–orbit coupling, but for the values that name the coupling", "program": "dft"}, "values": {"band_gap_eV": 5.31, "gap_type": "direct", "valence_top_at": "Γ", "conduction_bottom_at": "Γ", "least_direct_gap_eV": 5.31, "band_gap_with_spin_orbit_eV": 5.31}, "structure": {"cell": {"a": 10.483, "b": 8.173, "c": 7.255}, "sites": [["Ba", "4c", 0.0363, 0.25, 0.0982], ["Ba", "8d", 0.1649, 0.0256, 0.602], ["Al", "4c", 0.396, 0.25, 0.8105], ["O", "4c", 0.2316, 0.25, 0.8703], ["O", "4c", 0.4879, 0.25, 0.0163], ["O", "8d", 0.0725, 0.5659, 0.1944], ["H", "4c", 0.2696, 0.25, 0.3391]], "relaxed_in": "r²SCAN", "starting_structure": "a measured one from the Crystallography Open Database"}, "ground_state": {"method": "r²SCAN", "program": "dft", "energy_above_hull_meV_per_atom": 0, "band_gap_eV": 4.55, "magnetic_order": "none"}, "notes_on_the_results": {"notes": ["Spin–orbit coupling doesn't change the gap in r²SCAN on this structure, and so is taken not to change HSE06's."], "on_the_method": {"known_error": "In our tests on crystals other than halides to which it gave 4 to 6 eV, HSE06 missed 14 measured band gaps by 0.4 eV on average, nearly always too narrow, and 28 edges of absorption by as much, either way."}}, "run_times": {"this_property": ["HSE06 single point with band energies (36 atoms, 12 k-points, bands at 7 k-points): 53 s on 16 vCPUs (AMD EPYC).", "r²SCAN+SOC single point with band energies (36 atoms, 24 k-points, with a search for the band edges over many further k-points): 46 s on 16 vCPUs (AMD EPYC).", "Together these used 26 vCPU-minutes.", "Of these, the runs added for a study of the band edges with spin–orbit coupling (methods run: r²SCAN+SOC) used 12 vCPU-minutes.", "A calculation may also rest on runs that weren't added for it."]}}